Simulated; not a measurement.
{"formula": "CdSbCl", "space_group": "Ima2", "property": "effective masses", "method": {"name": "r²SCAN+rVV10 without spin–orbit coupling or phonons, as the bare bands' conductivity masses, averaged over each edge's carriers at 300 K", "program": "The DFT code and BoltzTraP2 26.3.1", "known_error": "In our tests against HSE06 with spin–orbit coupling, r²SCAN's mean masses were 8% off for the electrons of 12 semiconductors and 13% off for the holes of nine, which were mostly too light."}, "notes": ["A carrier's mass is the harmonic mean over directions.", "The distance to the next band is the least at one k-point, among the states within 0.1 eV of the edge.", "Spin–orbit coupling on its heavy atoms can change the masses markedly.", "Coordinates of k are in the reciprocal axes of the conventional cell."], "caution": "The crystal's structure or ground state is in some doubt; see the notes after the results.", "structure": {"cell": {"a": 4.2, "b": 10.785, "c": 7.551}, "sites": [["Cd", "4b", 0.25, 0.1659, 0], ["Sb", "4b", 0.25, 0.0864, 0.3449], ["Cl", "4b", 0.25, 0.631, 0.3041]], "relaxed_in": "r²SCAN+rVV10", "starting_structure": "a calculated one from the Alexandria database"}, "values": {"electron_mass_mₑ": 0.23, "electron_masses_by_direction_mₑ": {"along a": 0.15, "along c": 0.3, "along b": 0.32}, "electron_density_of_states_mass_mₑ": 0.38, "effective_density_of_conduction_states_at_300_K_per_cm3": 5.8e+18, "conduction_bottom_at": "near k = (0, 0.73, 0)", "distance_to_the_next_conduction_band_eV": 1.38, "hole_mass_mₑ": 0.27, "hole_masses_by_direction_mₑ": {"along c": 0.14, "along b": 0.31, "along a": 1.8}, "hole_density_of_states_mass_mₑ": 0.43, "effective_density_of_valence_states_at_300_K_per_cm3": 7.1e+18, "valence_top_at": "zone-boundary point k = (0, 1, 0)", "distance_to_the_next_valence_band_eV": 1.29}, "ground_state": {"method": "r²SCAN+rVV10", "program": "dft", "energy_above_hull_meV_per_atom": 74, "magnetic_order": "none"}, "notes_on_the_results": {"notes": ["The remaining notes are on the crystal's structure and ground state.", "In r²SCAN+rVV10, a gap as narrow as this crystal's is often half the real one, or less."]}, "run_times": {"this_property": ["r²SCAN+rVV10 single point with band energies, 3 runs (6 atoms, 135 k-points): from 19 s (bands at 1 k-point) to 38 s (bands at 120 k-points) on 4 vCPUs (Intel Xeon), summing to 90 s.", "r²SCAN+rVV10 single point with band energies, 4 runs (6 atoms, 135 k-points): from 6 s (bands at 211 k-points) to 10 s (bands at 258 k-points) on 16 vCPUs, summing to 29 s.", "BoltzTraP2, band interpolation and Boltzmann transport (6 atoms, 2 bands, 621 irreducible k-points): 21 s on 4 vCPUs (Intel Xeon).", "Together these used 15 vCPU-minutes."]}}